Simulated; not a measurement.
{"formula": "K2PbZnCl6", "space_group": "R-3", "property": "band gap", "method": {"name": "HSE06, without phonons or spin–orbit coupling, but for the values that name the coupling", "program": "dft", "known_error": "In our tests on ten halides of Tl or Pb, HSE06 without spin–orbit coupling missed the measured gap by 0.3 eV on average, either way."}, "notes": ["The change that spin–orbit coupling makes to the gap is from HSE06 made self-consistent with it.", "In our tests on five halides of Tl or Pb, HSE06's gap with the coupling was 0.4 to 1.0 eV narrower than the measured one.", "Coordinates of k are in the reciprocal axes of the conventional cell."], "values": {"band_gap_eV": 4.09, "gap_type": "indirect", "valence_top_at": "zone-boundary point k = (0, 0.5, 1)", "conduction_bottom_at": "zone-boundary point k = (0.5, 0, 0.5)", "least_direct_gap_eV": 4.64, "least_direct_gap_at": "zone-boundary point k = (0.5, 0, 0.5)", "band_gap_with_spin_orbit_eV": 3.75, "least_direct_gap_with_spin_orbit_eV": 4.3}, "structure": {"cell": {"a": 7.412, "c": 17.22}, "sites": [["K", "6c", 0, 0, 0.2654], ["Pb", "3a", 0, 0, 0], ["Zn", "3b", 0, 0, 0.5], ["Cl", "18f", 0.0336, 0.4318, 0.2475]], "relaxed_in": "r²SCAN+rVV10", "starting_structure": "a calculated one from the Alexandria database"}, "ground_state": {"method": "r²SCAN+rVV10", "program": "dft", "energy_above_hull_meV_per_atom": 62, "band_gap_eV": 3.48, "band_gap_with_spin_orbit_eV": 3.16, "magnetic_order": "none"}, "run_times": {"this_property": ["HSE06 single point with band energies, 2 runs (10 atoms): 5 s (16 k-points, bands at 1 k-point) and 11 s (3×3×3 k-mesh, bands at 3 k-points) on 16 vCPUs.", "HSE06+SOC single point with band energies (10 atoms, 16 k-points, bands at 1 k-point): 25 s on 16 vCPUs (AMD EPYC).", "Together these used 11 vCPU-minutes."]}}